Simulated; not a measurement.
{"formula": "BaAl2O4", "space_group": "P6_322", "property": "large polarons", "method": {"name": "r²SCAN, by Fröhlich's model and Feynman's solution of it, from the band masses, the Born charges and the vibrations at Γ", "program": "dft", "known_error": "In our tests on six simple semiconductors and halides, the electrons' coupling lay within 20% of the value that follows from measurements in five (listed by Devreese, arXiv:cond-mat/0004497) and was half of it in CuCl (whose measured phonon we took from memory), and holes, edges of d or f bands and compounds of Pb, Bi or Po weren't tested."}, "notes": ["Masses are in electron masses, at the polar phonons' energy from each band edge, and α is the Fröhlich coupling. The model leaves out short-range forces, which can trap a carrier whatever its α.", "The remaining notes are on the crystal's structure and ground state.", "The gap in r²SCAN is typically 20 to 30% too narrow, by our tests."], "values": {"electron_frohlich_coupling": 3.69, "electron_polaron_binding_meV": 156, "electron_polaron_mass_m_e": 1.1, "hole_frohlich_coupling": null, "hole_polaron_binding_meV": null, "hole_polaron_mass_m_e": null, "mean_longitudinal_polar_phonon_meV": 40}, "structure": {"cell": {"a": 5.203, "c": 8.894}, "sites": [["Ba", "2b", 0, 0, 0.25], ["Al", "4f", "1/3", "2/3", 0.0541], ["O", "2c", "1/3", "2/3", 0.25], ["O", "6g", 0.6463, 0, 0]], "relaxed_in": "r²SCAN", "starting_structure": "a calculated one from the Materials Project"}, "ground_state": {"method": "r²SCAN", "program": "dft", "energy_above_hull_meV_per_atom": 0, "magnetic_order": "none"}, "notes_on_the_results": {"notes": ["ε∞ is 2.86 and ε₀ is 12.6, and 1/ε∞ − 1/ε₀, as a mean over directions, is 0.271. The longitudinal polar modes that screen most lie between 15 and 118 meV. One mean stands for them only roughly.", "Electrons, at Γ: the conductivity mass is 0.46, and α uses ⟨√m⟩² = 0.46. Summed over the polar modes, α is 3.69, and with a mean phonon of 40 meV the length √(ħ/2mω) is 14.3 Å. The polaron is bound by 156 meV, and its mass is 1.1.", "Holes, at K: the conductivity mass is 3.3, and α uses ⟨√m⟩² = 5.3. Summed over the polar modes, α is 12.76, and with a mean phonon of 39 meV the length √(ħ/2mω) is 4.2 Å. The polaron is bound by 795 meV, and its mass is 7100. With the band's anisotropy, the coupling is taken to add to the polaron's mass as α = 18.76 would in a round band. By direction and band, the masses run from about 1.3 to 18 or more, so one mass stands for them only roughly. The polaron's binding and mass are unsure, since so strongly coupled a carrier may well trap itself and hop, which a large polaron's model doesn't describe. None of these numbers for the holes counts as a value, since in r²SCAN another valley, or a flat stretch of the band, lies within 0.05 eV of their edge, and the model leaves that out."]}, "run_times": {"this_property": ["r²SCAN DFPT Γ-point phonons, permittivity and Born charges with their ground state (14 atoms, 75 k-points): 64 s on 16 vCPUs (AMD EPYC).", "r²SCAN single point with band energies, 5 runs (14 atoms, 75 k-points): from 3 s (bands at 6 k-points) to 12 s (bands at 57 k-points) on 4 vCPUs (AMD EPYC), summing to 34 s.", "Together these used 19 vCPU-minutes."]}}